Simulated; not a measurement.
{"formula": "Cu3VS4", "space_group": "P-43m", "property": "the optical frequencies, with the atoms that move in each", "method": {"name": "lattice dynamics at Γ, starting from the crystal as relaxed in revPBE", "program": "our DFT code", "run_in": "revPBE", "as_run": ["Our DFT code calculated the vibrations at Γ by perturbation theory in revPBE, for the relaxed crystal."], "in_general": "The harmonic frequencies at the zone centre of the primitive cell are calculated in the ground state's own method and magnetic order, for a metal or an insulator. They leave out the longitudinal shift, anharmonicity and the rest of the zone, so they can't show that a crystal is stable. Against 15 or more crystals' measurements, r²SCAN's and HSE06's highest frequency was typically 2 or 3% off, more if soft. Our DFT code gives the force constants, or VASP the forces on displaced atoms, from which our own scripts take them. The scripts impose the crystal's symmetry and the acoustic sum rule, and find the modes."}, "notes": ["Our DFT code calculated the vibrations at Γ by perturbation theory in revPBE, for the relaxed crystal."], "values": {"lowest_optical_vibration_at_Γ_in_cm⁻¹": 90, "highest_vibration_at_Γ_without_the_longitudinal_shift_in_cm⁻¹": 431}, "structure": {"cell": {"a": 5.503}, "sites": [["Cu", "3c", 0, 0.5, 0.5], ["V", "1b", 0.5, 0.5, 0.5], ["S", "4e", 0.2668, 0.2668, 0.2668]], "relaxed_in": "revPBE", "starting_structure": "a measured one from the Crystallography Open Database"}, "notes_on_the_results": {"notes": ["Optical vibrations at Γ in cm⁻¹, each with the element that has the largest share of its kinetic energy: 90 (×3, 87% Cu), 144 (×3, 92% Cu), 194 (×3, 43% Cu), 239 (×3, 87% S), 270 (×3, 85% S), 287 (×2, 100% S), 381 (100% S), 431 (×3, 50% V). In a polar crystal these are the transverse frequencies.", "Each element's frequency in cm⁻¹, if one of its atoms moved in every primitive cell, all in step, with the other atoms held, as a root mean square over sites and directions: Cu 143, V 326 and S 282. The root mean square of all the frequencies at Γ, with the three acoustic ones as zero, is 246 cm⁻¹."]}, "run_times": {"this_calculation": ["Our DFT code, revPBE DFPT Γ-point phonons with their ground state (8 atoms, 128 k-points): 34 s on 4 vCPUs (AMD EPYC)."]}}